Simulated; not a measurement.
{"formula": "Ba3Pd2PaO9", "space_group": "P-3m1", "property": "magnetic ground state among collinear orders", "method": {"name": "r²SCAN", "program": "dft", "known_error": "On oxides and halides that come out as metals without a U in our tests, it told rightly whether a magnet has a net moment or is an antiferromagnet in 25 of 44, and gave moments to 32 of 38 that have no magnetic order. Its competing phases and elements may have used any of our builds. Put on one zero, their energies agreed within 0.13 meV per atom in nine of ten, but about one magnetic run in fifty ended in another state."}, "notes": ["The moments are spins alone, and a site's is that within a sphere whose radius is about 0.4 of its atom's shortest bond.", "A label such as O2 counts that element's sites, in the structure's order.", "The values with spin–orbit coupling rest on a further run, with no atom moved and the spins started along c. All the others leave it out.", "Few compounds of Pa have been made, so a missing competing phase is likelier than usual.", "Without a U, r²SCAN can turn an insulating oxide or halide with moments into a metal.", "r²SCAN can give a metal moments that are too large, or that the real one lacks, and can choose the wrong order."], "caution": "Some of these results are doubtful; see the notes after them.", "values": {"magnetic_order": "antiferromagnetic", "kind_of_order_is_decided_in_this_method": true, "net_moment_μB_per_formula_unit": 0.0, "site_moments_μB": {"Pd": [0.29, -0.29], "O2": [0.04, -0.04]}, "with_spin_orbit": {"sizes_of_spin_moments_μB": {"Pd": 0.29}}, "without_it_on_the_same_k_points": {"sizes_of_spin_moments_μB": {"Pd": 0.3}}, "list_of_orders": [{"order": "the ground state's order (spins opposed in none of the Pd–Pd pairs at 4.15 Å and all at 5.97 Å)", "energy_meV_per_magnetic_atom": -8.5}, {"order": "parallel spins", "energy_meV_per_magnetic_atom": 0}, {"order": "no moments", "energy_meV_per_magnetic_atom": 13.5}, {"order": "spins opposed in 1/3 of the Pd–Pd pairs at 4.15 Å and 1/3 at 5.97 Å (0.2 μB on Pd)", "energy_meV_per_magnetic_atom": 16.5}]}, "structure": {"cell": {"a": 5.865, "c": 7.319}, "sites": [["Ba", "1a", 0, 0, 0], ["Ba", "2d", "1/3", "2/3", 0.2961], ["Pd", "2d", "1/3", "2/3", 0.8358], ["Pa", "1b", 0, 0, 0.5], ["O", "3e", 0.5, 0, 0], ["O", "6i", 0.1694, 0.8306, 0.6734]], "relaxed_in": "r²SCAN", "starting_structure": "a calculated one from the Alexandria database"}, "ground_state": {"method": "r²SCAN", "program": "dft", "energy_above_hull_meV_per_atom": 46}, "notes_on_the_results": {"notes": ["By their coarse meshes of k-points, the list's energies can be several meV off.", "Spins are parallel out to 5.86 Å, and opposed in all of the Pd–Pd pairs at 5.97 Å and in none at 7.19 Å. The spins form (001) layers 2.4 to 4.9 Å apart, two up and two down. The pairs that O bridges at over 140° are Pd–O–Pd at 4.15 Å (180°), all parallel.", "This is the lowest state found from nine collinear starts. The list's distances and energies, per Pd, are from rougher runs with fewer k-points, on the structure relaxed from parallel spins. With the full k-points, and relaxed only where that promised a gain, this state lies 6.6 meV per Pd below parallel spins. Relaxing this order promised next to no gain, so its structure is the one to which the parallel start relaxed. The list leaves out further states, from +17.9 up.", "The Pd ions lie on a symmetry axis and, by a rough count from the net moment, may have their d level partly filled, and no run started from a Jahn–Teller distortion that alternates from ion to ion. So r²SCAN could have missed a gap that needs such a distortion, or an order of the orbitals or charges."]}}